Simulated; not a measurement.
{"formula": "RbAgSe4", "space_group": "P2_12_12_1", "property": "relaxed structure and formation energy", "method": {"name": "r²SCAN+rVV10", "program": "dft"}, "notes": ["A learned potential took the relaxation's first steps, and DFT finished it. No distortion of lower symmetry was looked for, except any that an order of spins or orbitals brings, so the crystal may be unstable against one.", "The hull is built from a list of measured and predicted phases of these elements, in the same method. Most of those were relaxed by a learned potential and then loosely by DFT, which in a few left the potential's cell as it was.", "In our tests the cohesive energies of 22 transition metals missed by 0.4 eV per atom on average, and a compound carries its elements' errors in proportion.", "A label such as Se1 counts that element's sites, in the structure's order.", "The formation energy is relative to bcc Rb, fcc Ag and trigonal Se.", "Our list of phases has no other structure of this formula, so none was compared.", "r²SCAN+rVV10 puts Cu's and Ag's filled d levels too high, so such a compound's gap is typically 0.6 to 1.1 eV too narrow, and can close."], "values": {"formation_energy_eV_per_atom": -0.455, "energy_above_hull_meV_per_atom": 0, "cohesive_energy_eV_per_atom": 2.92, "band_gap_eV": 1.36, "gap_is_direct": true, "least_direct_gap_eV": 1.36, "density_g_per_cm3": 4.99, "volume_Å3_per_atom": 28.22, "magnetic_order": "none", "dimensions_of_bonding": 3, "is_polar": false, "nearest_neighbours_Å": {"Se–Se": 2.36, "Ag–Se": 2.6, "Rb–Se": 3.46}, "neighbours": {"Rb": "11 Se at 3.46 to 3.95 Å and 2 Ag at 3.76 and 3.86 Å [1 more Se at 4.40 Å]", "Ag": "5 Se (4 at 2.60 to 2.78 and 1 at 3.21 Å) [2 more Se at 3.71 to 3.79 Å]", "Se1": "2 Se at 2.36 and 2.40 Å (102° apart), 1 Ag at 3.21 Å and 2 Rb at 3.49 and 3.70 Å", "Se2": "1 Se at 2.39 Å, 2 Ag at 2.60 and 2.62 Å and 3 Rb (1 at 3.46, 1 at 3.78 and 1 at 3.95 Å)", "Se3": "2 Se at 2.39 and 2.40 Å (104° apart), 1 Ag at 2.78 Å and 3 Rb (1 at 3.48, 1 at 3.76 and 1 at 3.88 Å)", "Se4": "1 Se at 2.36 Å, 1 Ag at 2.63 Å (Se–Se–Ag 96°) and 3 Rb (1 at 3.49, 1 at 3.57 and 1 at 3.68 Å)"}, "shortest_distances_of_other_pairs_Å": {"Ag–Ag": 3.94}, "lowest_mixture_of_other_formulas": [{"formula": "Rb2Se5", "space_group": "P2_12_12_1", "share_of_atoms": 0.538, "formation_energy_eV_per_atom": -0.71, "structure_is_from": "the Materials Project"}, {"formula": "AgSe2", "space_group": "Pa-3", "share_of_atoms": 0.385, "formation_energy_eV_per_atom": -0.088, "structure_is_by_analogy": true}, {"formula": "RbAg3Se2", "space_group": "C2/m", "share_of_atoms": 0.077, "formation_energy_eV_per_atom": -0.509, "structure_is_from": "the Materials Project"}], "energy_above_that_mixture_meV_per_atom": 0}, "measured": ["Measured at an unlisted temperature: a = 5.809 Å, b = 8.927 Å and c = 13.435 Å (Emirdag et al., Journal of Chemical Crystallography, 1998; COD 1509517). The relaxed volume is 2.8% smaller. In the measured cell, the relaxed fractional coordinates put every atom within 0.07 Å of its measured place.", "Measured: band gap 1.58 eV (optical diffuse reflectance).", "Measured: volume 29.03 Å³/atom (diffraction)."], "structure": {"cell": {"a": 5.765, "b": 8.852, "c": 13.274}, "sites": [["Rb", "4a", 0.1654, 0.055, 0.3388], ["Ag", "4a", 0.0353, 0.1349, 0.0661], ["Se", "4a", 0.0873, 0.5799, 0.9227], ["Se", "4a", 0.1301, 0.6825, 0.6153], ["Se", "4a", 0.135, 0.3626, 0.8168], ["Se", "4a", 0.1917, 0.8617, 0.1034]], "relaxed_in": "r²SCAN+rVV10", "before_relaxation": {"source": "a measured one from the Crystallography Open Database", "space_group": "P2_12_12_1", "cell": {"a": 5.809, "b": 8.927, "c": 13.435}, "sites": [["Rb", "4a", 0.1621, 0.0569, 0.3388], ["Ag", "4a", 0.0374, 0.137, 0.0622], ["Se", "4a", 0.078, 0.5794, 0.9207], ["Se", "4a", 0.1284, 0.6847, 0.616], ["Se", "4a", 0.1296, 0.3649, 0.8179], ["Se", "4a", 0.1857, 0.8653, 0.1037]]}}, "notes_on_the_results": {"notes": ["Through its 5 Se, Ag shares corners with 2 Ag (Ag–Se–Ag 98°). That count leaves out Rb.", "The relaxed crystal is itself among the listed phases, one from the Materials Project, and the Materials Project or the COD lists a sample in its space group.", "No moments survive from a start with parallel spins.", "The band gap is direct, at a point near k = (0.47, 0.04, 0.06). The valence bands are as high at the zone-boundary point k = (0.5, 0.5, 0), to within 0.01 eV. Here k is in the reciprocal axes of the conventional cell."], "on_the_method": {"known_error": "On compounds with a large volume per atom in our tests, it missed measured formation enthalpies by 0.06 eV per atom and volumes by 1.7% on average. Its competing phases and elements may have used any of our builds. Put on one zero, their energies agreed within 0.13 meV per atom in nine of ten, but about one magnetic run in fifty ended in another state."}}, "run_times": {"relaxation_and_ground_state": ["The learned potential PET-MAD, first guess at the structure, which DFT may not use (24 atoms): 13 s on 4 vCPUs (Intel Xeon).", "r²SCAN+rVV10 single point (24 atoms, 12 k-points, spin-polarised): 50 s on 4 vCPUs (AMD EPYC).", "r²SCAN+rVV10 single point (24 atoms, 60 k-points): 17 s on 16 vCPUs (AMD EPYC).", "r²SCAN+rVV10 relaxation (24 atoms, 12 k-points, 7 steps): 29 s on 16 vCPUs (AMD EPYC).", "r²SCAN+rVV10 single point with band energies, 3 runs (24 atoms, 16 k-points): from 13 s (bands at 6 k-points) to 24 s (bands at 43 k-points) on 16 vCPUs (AMD EPYC), summing to 59 s.", "Together these used 32 vCPU-minutes."]}}